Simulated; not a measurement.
{"formula": "Ga3Cl7", "space_group": "Pna2_1", "property": "refractive index and optical absorption", "method": {"name": "r²SCAN+rVV10 by independent particles, moved to HSE06's gap, without excitons, local fields, phonons or spin–orbit coupling", "program": "dft", "known_error": "In our tests on 54 crystals with direct gaps over 1.2 eV, it missed the refractive index measured below the gap by 3% on average, while Abbe numbers were about a quarter too high, and absorption near the edge was often only half the measured."}, "notes": ["The onsets rest on HSE06's gap, which is too narrow in such halides, and leave out excitons, which lower a real edge and so take back part of that error. In our tests on five, that gap lay from 1.5 eV under the measured edge of absorption to 0.3 above it.", "The remaining notes are on the crystal's structure and ground state.", "The gap of a halide in r²SCAN+rVV10 is typically 25 to 35% too narrow, by our tests."], "caution": "The crystal's structure or ground state is in some doubt; see the notes after the results.", "structure": {"cell": {"a": 11.651, "b": 8.671, "c": 10.446}, "sites": [["Ga", "4a", 0.0956, 0.1376, 0], ["Ga", "4a", 0.1151, 0.6217, 0.1088], ["Ga", "4a", 0.1757, 0.0741, 0.345], ["Cl", "4a", 0.0011, 0.8067, 0.1621], ["Cl", "4a", 0.0177, 0.1797, 0.28], ["Cl", "4a", 0.0324, 0.4555, -0.0175], ["Cl", "4a", 0.1542, 0.8713, 0.465], ["Cl", "4a", 0.2161, 0.5235, 0.2586], ["Cl", "4a", 0.2064, 0.545, 0.6886], ["Cl", "4a", 0.2427, 0.7522, -0.022]], "relaxed_in": "r²SCAN+rVV10", "starting_structure": "a measured one from the Crystallography Open Database"}, "values": {"refractive_index_at_long_wavelengths": 1.82, "electronic_permittivity": 3.32, "refractive_index_at_589_nm": 1.86, "birefringence_at_long_wavelengths": 0.005, "birefringence_at_589_nm": 0.005, "abbe_number": 30, "onset_of_direct_absorption_at_1_per_μm_eV": 5.26, "onset_above_band_gap_eV": 0.2, "onset_of_direct_absorption_at_10_per_μm_eV": 5.36, "direct_absorption_at_589_nm_per_μm": 0, "efficiency_of_an_ideal_solar_cell_0.5_μm_thick_by_direct_absorption_percent": 0.0}, "ground_state": {"method": "r²SCAN+rVV10", "program": "dft", "energy_above_hull_meV_per_atom": 14, "magnetic_order": "none"}, "notes_on_the_results": {"notes": ["Every transition is moved up by 0.71 eV, which makes the least direct gap 5.06 eV, as in HSE06. That is also its band gap.", "The transition across r²SCAN+rVV10's least direct gap, at Γ, is forbidden or nearly so: its Kane energy 2|p|²/m is under 0.01 eV. The first transition at that point whose mean Kane energy is 1 eV or more lies 0.30 eV higher.", "The polarisations' onsets lie close together: their spread, from where one reaches 1 per μm to where all do, is 0.04 eV.", "Up to 12 eV, the mean ε₂, smoothed by 0.1 eV, has peaks of 2.1 at 5.5 eV, 4.4 at 6.8 eV and 4.5 at 9.2 eV.", "The remaining notes are on the crystal's structure and ground state.", "The crystal's relaxation moved far from the starting structure.", "Its volume ends 5% smaller than in the measured structure from which it began, which is beyond the usual error."]}, "run_times": {"this_property": ["HSE06 single point with band energies (40 atoms, 4 k-points, bands at 5 k-points): 40 s on 32 vCPUs (AMD EPYC).", "r²SCAN+rVV10 single point with independent-particle optics (40 atoms, 16 k-points, 365 bands, k·p interpolation between the k-points): 83 s on 16 vCPUs (AMD EPYC).", "r²SCAN+rVV10 single point with independent-particle optics (40 atoms, 16 k-points, 1 k-point for the optics, 93 empty bands): 58 s on 16 vCPUs (AMD EPYC).", "Together these used 59 vCPU-minutes."]}}